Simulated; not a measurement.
{"formula": "Sc3IrO7", "space_group": "C222_1", "property": "phonon spectrum", "method": {"name": "harmonic phonons by finite displacements in r²SCAN", "program": "Our DFT code for the forces and phonopy 4.13 for the interpolation, with our own scripts for the force constants and sums", "known_error": "In our tests of r²SCAN, 11 of 136 crystals with a measured structure had an imaginary mode, and in 7 crystals whose lowest mode was at 20i to 73i cm⁻¹, VASP's lay within 9 cm⁻¹ of it."}, "notes": ["The force constants are from frozen waves at 6 distinct wavevectors, on a superlattice that is at least 12 Å across.", "The LO–TO splitting is from Born charges and ε∞ found by perturbation theory in our DFT code with PBEsol+U, on the crystal as relaxed in PBEsol+U, with a U of 2.5 eV on Ir, so the longitudinal modes and the highest frequency are less sure than the rest.", "The zone's boundary is listed only where a wave doubles the cell.", "The dispersion's lines are in the reciprocal axes of the conventional cell, and run from Γ up to the wave that doubles the primitive cell. A point with * is interpolated, which is least sure for the lowest branches, and can make a real mode imaginary. At ζ = 0 the longitudinal modes have their shift for that direction.", "A negative frequency is an imaginary one.", "Wavevectors q are in the reciprocal axes of the conventional cell. After ≡ comes the shortest equivalent one.", "The values leave out spin–orbit coupling.", "The remaining notes are on the crystal's structure and ground state.", "The magnetic orders were compared without spin–orbit coupling, which is strong on Ir, and can change which is lowest.", "r²SCAN can choose the wrong magnetic order, or give one to a crystal that really has none."], "caution": "Some of these results are doubtful; see the notes after them.", "values": {"has_imaginary_modes": true, "most_imaginary_frequency_cm-1": -204, "most_imaginary_at": "q = (1, 0, 0) ≡ (0, 1, 0)", "highest_frequency_cm-1": 849, "optical_frequencies_at_gamma_cm-1": [77, 105, 113, 129, 146, 147, 154, 155, 163, 173, 187, 194, 202, 202, 217, 225, 231, 239, 244, 253, 270, 273, 276, 295, 299, 310, 312, 319, 326, 326, 339, 341, 345, 358, 359, 364, 364, 382, 385, 395, 402, 414, 421, 456, 461, 473, 475, 485, 487, 506, 531, 554, 578, 587, 599, 623, 642, 680, 710, 732, 775, 790, 849], "frequencies_at_zone_boundary_cm-1": {"q = (1, 0, 0) ≡ (0, 1, 0)": [-204, -74, 104, 110, 112, 115, 122, 140, 147, 152, 153, 162, 165, 175, 177, 184, 188, 200, 225, 243, 243, 247, 259, 281, 284, 288, 294, 295, 295, 300, 304, 308, 324, 325, 329, 342, 358, 360, 361, 370, 385, 386, 396, 425, 425, 427, 448, 450, 473, 480, 488, 490, 530, 540, 545, 586, 589, 657, 668, 690, 693, 755, 758, 763, 792, 846], "q = (1/2, 1/2, 0)": [-27, 58, 86, 88, 97, 103, 119, 136, 141, 152, 166, 180, 182, 191, 192, 198, 213, 216, 233, 239, 259, 261, 269, 270, 284, 286, 287, 292, 298, 301, 316, 317, 324, 336, 339, 342, 342, 354, 360, 361, 376, 389, 403, 412, 424, 442, 449, 459, 460, 469, 484, 517, 526, 552, 578, 580, 595, 605, 663, 679, 696, 713, 768, 769, 791, 848], "q = (1/2, 1/2, 1/2)": [53, 53, 85, 85, 119, 119, 138, 138, 154, 154, 163, 163, 175, 175, 205, 205, 218, 218, 235, 235, 259, 259, 264, 264, 272, 272, 289, 289, 295, 295, 309, 309, 327, 327, 341, 341, 343, 343, 354, 354, 396, 396, 412, 412, 421, 421, 453, 453, 466, 466, 500, 500, 527, 527, 564, 564, 622, 622, 653, 653, 723, 723, 743, 743, 837, 837], "q = (1, 0, 1/2) ≡ (0, 1, 1/2)": [64, 64, 118, 118, 121, 121, 125, 125, 144, 144, 162, 162, 167, 167, 181, 181, 215, 215, 222, 222, 230, 230, 269, 269, 283, 283, 294, 294, 296, 296, 300, 300, 327, 327, 340, 340, 359, 359, 371, 371, 379, 379, 399, 399, 427, 427, 439, 439, 461, 461, 486, 486, 536, 536, 566, 566, 616, 616, 696, 696, 718, 718, 742, 742, 837, 837], "q = (0, 0, 1/2)": [86, 86, 90, 90, 105, 105, 143, 143, 157, 157, 169, 169, 184, 184, 199, 199, 216, 216, 222, 222, 240, 240, 263, 263, 277, 277, 284, 284, 302, 302, 318, 318, 336, 336, 344, 344, 361, 361, 375, 375, 384, 384, 396, 396, 424, 424, 470, 470, 473, 473, 494, 494, 522, 522, 558, 558, 621, 621, 636, 636, 692, 692, 749, 749, 838, 838]}, "dispersion_cm-1": {"(ζ, 0, 0)": {"ζ = 0": [0, 0, 0, 77, 105, 113, 129, 147, 153, 154, 155, 163, 173, 187, 195, 202, 202, 217, 225, 231, 244, 253, 262, 270, 276, 282, 295, 299, 310, 313, 319, 326, 326, 339, 341, 345, 359, 364, 364, 372, 382, 385, 402, 414, 421, 448, 456, 461, 475, 482, 485, 487, 531, 554, 578, 587, 587, 599, 623, 642, 706, 710, 734, 775, 790, 849], "ζ = 1/2*": [-61, 58, 63, 95, 98, 100, 103, 131, 155, 159, 163, 166, 172, 189, 200, 201, 212, 231, 236, 237, 242, 263, 264, 278, 283, 284, 287, 292, 295, 305, 314, 314, 327, 329, 336, 338, 344, 353, 365, 369, 373, 391, 401, 413, 424, 443, 449, 457, 467, 468, 492, 503, 514, 561, 571, 580, 593, 629, 656, 658, 711, 735, 742, 779, 791, 848], "ζ = 1": [-204, -74, 104, 110, 112, 115, 122, 140, 147, 152, 153, 162, 165, 175, 177, 184, 188, 200, 225, 243, 243, 247, 259, 281, 284, 288, 294, 295, 295, 300, 304, 308, 324, 325, 329, 342, 358, 360, 361, 370, 385, 386, 396, 425, 425, 427, 448, 450, 473, 480, 488, 490, 530, 540, 545, 586, 589, 657, 668, 690, 693, 755, 758, 763, 792, 846]}, "(0, ζ, 0)": {"ζ = 0": [0, 0, 0, 77, 105, 114, 129, 146, 147, 154, 158, 163, 173, 194, 202, 202, 207, 217, 225, 231, 239, 244, 255, 270, 273, 280, 295, 310, 311, 312, 319, 326, 339, 341, 345, 358, 359, 364, 364, 382, 385, 395, 402, 414, 421, 429, 461, 473, 475, 483, 487, 498, 506, 531, 554, 578, 587, 616, 623, 680, 710, 716, 732, 775, 790, 849], "ζ = 1/2*": [-97, 61, 69, 104, 112, 121, 126, 144, 154, 156, 161, 170, 171, 183, 191, 196, 205, 208, 218, 226, 229, 248, 259, 264, 270, 272, 289, 295, 305, 307, 314, 326, 332, 334, 341, 347, 352, 364, 368, 375, 385, 393, 404, 408, 424, 427, 451, 460, 468, 488, 489, 497, 519, 534, 552, 568, 605, 621, 663, 665, 715, 733, 746, 769, 791, 847], "ζ = 1": [-204, -74, 104, 110, 112, 115, 122, 140, 147, 152, 153, 162, 165, 175, 177, 184, 188, 200, 225, 243, 243, 247, 259, 281, 284, 288, 294, 295, 295, 300, 304, 308, 324, 325, 329, 342, 358, 360, 361, 370, 385, 386, 396, 425, 425, 427, 448, 450, 473, 480, 488, 490, 530, 540, 545, 586, 589, 657, 668, 690, 693, 755, 758, 763, 792, 846]}, "(0, 0, ζ)": {"ζ = 0": [0, 0, 0, 83, 113, 117, 129, 146, 147, 154, 155, 163, 175, 187, 194, 202, 206, 218, 225, 231, 239, 245, 253, 272, 273, 276, 299, 310, 312, 319, 326, 326, 339, 339, 345, 352, 358, 359, 364, 376, 382, 385, 395, 402, 421, 456, 461, 473, 475, 475, 485, 488, 506, 531, 554, 578, 599, 623, 623, 642, 680, 711, 732, 775, 815, 849], "ζ = 1/4*": [44, 49, 86, 90, 110, 122, 124, 138, 148, 154, 160, 164, 184, 189, 196, 202, 209, 216, 224, 233, 242, 247, 254, 255, 276, 278, 295, 304, 304, 309, 321, 324, 337, 339, 340, 352, 360, 361, 369, 374, 382, 390, 392, 396, 417, 443, 465, 468, 475, 482, 487, 498, 501, 529, 552, 584, 599, 624, 628, 641, 682, 705, 736, 765, 824, 846], "ζ = 1/2": [86, 86, 90, 90, 105, 105, 143, 143, 157, 157, 169, 169, 184, 184, 199, 199, 216, 216, 222, 222, 240, 240, 263, 263, 277, 277, 284, 284, 302, 302, 318, 318, 336, 336, 344, 344, 361, 361, 375, 375, 384, 384, 396, 396, 424, 424, 470, 470, 473, 473, 494, 494, 522, 522, 558, 558, 621, 621, 636, 636, 692, 692, 749, 749, 838, 838]}}, "density_of_states": {"bin_width_cm-1": 50, "percent_of_modes": [1, 5, 7, 11, 8, 11, 12, 9, 7, 7, 4, 4, 3, 3, 4, 2, 3], "percent_imaginary": 0.8}, "mean_frequency_cm-1": null, "zero_point_energy_meV_per_atom": null, "vibrational_entropy_J_per_K_mol_atoms": null, "isochoric_heat_capacity_J_per_K_mol_atoms": null}, "structure": {"cell": {"a": 7.155, "b": 9.945, "c": 6.954}, "sites": [["Sc", "4a", 0.034, 0, 0], ["Sc", "8c", 0.2325, 0.2648, 0.7546], ["Ir", "4a", 0.5014, 0, 0], ["O", "4b", 0, 0.1316, 0.25], ["O", "4b", 0, 0.5849, 0.25], ["O", "4b", 0, 0.8605, 0.25], ["O", "8c", 0.1943, 0.3695, 0.0352], ["O", "8c", 0.2104, 0.3756, 0.4725]], "relaxed_in": "r²SCAN", "starting_structure": "a calculated one from the Alexandria database"}, "ground_state": {"method": "r²SCAN", "program": "our DFT code", "energy_above_hull_meV_per_atom": 62, "magnetic_order": "antiferromagnetic"}, "notes_on_the_results": {"notes": ["There are imaginary modes at 2 of the 6 wavevectors that were calculated. The lowest calculated mode is 204i cm⁻¹ at the zone-boundary point q = (1, 0, 0) ≡ (0, 1, 0). It has 82% of its kinetic energy on O and 18% on Sc. O moves furthest. So the crystal would distort at 0 K, unless zero-point motion prevents it. Heat can make such a structure stable, which harmonic phonons can't show.", "The optical frequencies at Γ are without the shift of the longitudinal modes, which takes none above the highest.", "The sums over the modes don't count as values, since they need every mode to be real. With every imaginary mode, which is 0.8% of all, taken as a real one of the same size, the sums over the zone give a mean frequency of 361 cm⁻¹, a zero-point energy of 67.1 meV per atom, and at 298 K an entropy of 19.0 and a heat capacity of 19.1 J/(K·mol of atoms). The lowest gap in the spectrum runs from 779 to 790 cm⁻¹.", "The forces are those of its calculated antiferromagnetic order at 0 K.", "The remaining notes are on the crystal's structure and ground state.", "The ground state's band edges weren't searched for again with spin–orbit coupling, so its gap with that may be too wide.", "Without a U, the gap in r²SCAN of a compound with moments on an open d shell can be several times too narrow.", "By the formula's charges, its Ir has four 5d electrons, and in an octahedron spin–orbit coupling usually leaves such an ion with no moment (J = 0). So the real crystal may well have no moments on Ir, and no order of them. In our tests K₂OsBr₆ and Ba₂YIrO₆ kept their moments even with the coupling, though both are really non-magnetic (Warzanowski et al., doi:10.1103/PhysRevB.108.125120, 2023; and Hammerath et al., arXiv:1707.06027, 2017)."]}, "run_times": {"this_property": ["Our DFT code, r²SCAN single point, 158 runs (spin-polarised): from 60 s (44 atoms, 144 k-points) to 5.1 min (88 atoms, 72 k-points) on 16 vCPUs, summing to 7.2 h.", "Our DFT code, PBEsol+U single point, 2 runs (44 atoms, 24 k-points, spin-polarised): 30 to 39 s each on 4 vCPUs (AMD EPYC).", "Our DFT code, PBEsol+U single point, 2 runs (44 atoms, spin-polarised): 30 s (90 k-points) and 38 s (128 k-points) on 16 vCPUs (AMD EPYC).", "Our DFT code, PBEsol+U search for the lowest filling of the orbitals (44 atoms, 8 k-points, spin-polarised, light settings): 71 s on 16 vCPUs (AMD EPYC).", "Our DFT code, PBEsol+U relaxation (44 atoms, 36 k-points, spin-polarised, 6 steps): 29 s on 16 vCPUs (AMD EPYC).", "Our DFT code, PBEsol+U single point with band energies, 2 runs (44 atoms, 90 k-points, spin-polarised): 45 s (bands at 21 k-points) and 75 s (bands at 73 k-points) on 16 vCPUs (AMD EPYC).", "Our DFT code, PBEsol+U DFPT permittivity and Born charges with their ground state (44 atoms, 90 k-points, further k-points of its own for the field's response, spin-polarised): 4.1 min on 16 vCPUs (AMD EPYC).", "phonopy, phonon spectrum and thermal properties from given force constants (22 atoms): 5 s on 4 vCPUs (AMD EPYC).", "phonopy, phonon density of states from given force constants (22 atoms): 3 s on 4 vCPUs (AMD EPYC).", "phonopy, phonon dispersion from given force constants (22 atoms): 2 s on 4 vCPUs (AMD EPYC).", "Together these used 118 vCPU-hours."]}}